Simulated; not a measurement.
{"formula": "CrNi6Zn", "space_group": "P4/mmm", "property": "electric field gradients and quadrupole couplings", "method": {"name": "r²SCAN", "program": "our DFT code", "known_error": "In our tests on 74 crystals, none a known magnet or with a U, 83 quadrupole couplings lay typically 10% from the measured ones, but small ones can be far off, and in four salts with nearly degenerate d orbitals Fe's Mössbauer splittings were mostly 1.6 to 3 times too large."}, "notes": ["The gradients are for atoms at rest. Vzz is the tensor's principal value of largest size. A coupling is the size of eQVzz/h, for the isotope's tabulated quadrupole moment Q (Stone, IAEA, INDC(NDS)-0833, 2021). A site's number counts its element's sites in the structure's order.", "The gradients are those of the magnetic state, whose order, uneven filling of the orbitals or slight distortion can give a site a gradient or an asymmetry that the structure's symmetry forbids. Where it makes a site's atoms differ, the largest is given. An NQR line leaves out the hyperfine field of that order, which would split it.", "The remaining notes are on the crystal's structure and ground state.", "r²SCAN puts the magnetic metals Cr, Fe and Co too low in energy beside many of their compounds, so one that has been made can seem unstable, most of all where that element is among its competing phases.", "r²SCAN can give a metal moments that are too large, or that the real one lacks, and can choose the wrong order."], "caution": "Some of these results are doubtful; see the notes after them.", "structure": {"cell": {"a": 3.529, "c": 7.024}, "sites": [["Cr", "1a", 0, 0, 0], ["Ni", "1c", 0.5, 0.5, 0], ["Ni", "1d", 0.5, 0.5, 0.5], ["Ni", "4i", 0, 0.5, 0.2479], ["Zn", "1b", 0, 0, 0.5]], "relaxed_in": "r²SCAN", "starting_structure": "a calculated one from the Alexandria database"}, "values": {"sites": {"Cr": {"Vzz_1e21_V_per_m2": 0.74, "asymmetry": 0.0, "isotope": "53Cr", "quadrupole_coupling_size_MHz": 2.69, "highest_NQR_line_MHz": 1.35}, "Ni1": {"Vzz_1e21_V_per_m2": -3.06, "asymmetry": 0.0, "isotope": "61Ni", "quadrupole_coupling_size_MHz": 12.0, "highest_NQR_line_MHz": 5.99}, "Ni2": {"Vzz_1e21_V_per_m2": 1.48, "asymmetry": 0.0, "isotope": "61Ni", "quadrupole_coupling_size_MHz": 5.79, "highest_NQR_line_MHz": 2.89}, "Ni3": {"Vzz_1e21_V_per_m2": -1.75, "asymmetry": 0.11, "isotope": "61Ni", "quadrupole_coupling_size_MHz": 6.87, "highest_NQR_line_MHz": 3.44}, "Zn": {"Vzz_1e21_V_per_m2": 0.39, "asymmetry": 0.0, "Vzz_axis": "along c", "isotope": "67Zn", "quadrupole_coupling_size_MHz": 1.14, "highest_NQR_line_MHz": 0.341}}}, "ground_state": {"method": "r²SCAN", "program": "our DFT code", "energy_above_hull_meV_per_atom": 2, "magnetic_order": "ferrimagnetic"}, "notes_on_the_results": {"notes": ["The gradient at Ni1, Ni2 and Ni3 is less sure than the known error says. In our repeats of gradients over 0.3 × 10²¹ V/m² that passed our other checks, our DFT code's and VASP's sizes differed by over a quarter at 17 of 48 sites of Ni and 12 of 44 of Ir, against 4% of all others.", "At Cr, Ni1, Ni2 and Ni3, a coarser mesh of k-points may change the gradient by up to a quarter, or by 0.04 × 10²¹ V/m² where it is small."]}, "run_times": {"this_property": ["Our DFT code, r²SCAN single point with electric field gradients, 2 runs (8 atoms, spin-polarised): 29 s (2,028 k-points) and 1.7 min (4,536 k-points) on 16 vCPUs (AMD EPYC)."]}}